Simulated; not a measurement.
{"formula": "Ba3Ga2Al3", "space_group": "P6_3/mmc", "property": "orbital make-up of the electronic states", "method": {"name": "r²SCAN, with Löwdin's projections of the states", "program": "our DFT code", "known_error": "In our tests on 61 crystals, our DFT code and VASP agreed within 0.05 eV on a centre and 1 point on a share nine times in ten, but another choice of orbitals often changes a share by 10 to 60% of itself, and typically moves a centre by 0.1 eV, or by 0.3 for an early metal's d and 0.7 for a metal's p."}, "notes": ["Our DFT code projects the states on free atoms' orbitals, made orthogonal by Löwdin's method, and our own script averages over energy, so counts and shares are approximate.", "A shell's centre is the mean energy of the middle 80% of its filled states, over all its element's atoms, and its marks are the means around their 10% and 90% points. Its count includes its share of the bonds, so a formally empty shell has one too.", "Energies are from the Fermi level, and states are counted down to −17 eV. A shell may have gaps between its marks, so its centre is a mean and needn't be a level. Weight in a distant band can pull a mark far out, and the centre too.", "Densities of states are of both spins, and are converged to about 5%, except beside narrow peaks and in dips. Those at the Fermi level are averaged over about 0.1 eV, so beside a steep edge they take in its tail.", "The rest of the states lies in shells that aren't named, such as most elements' outer s, or in no orbital, as between the atoms. Most metals' empty p shells aren't projected on, so their neighbours' counts and shares take in part of that weight.", "The empty d shell of Ba is projected on for the shares, and not for the counts.", "The d shell of Ba is wide enough to take in part of the neighbours' states, so its weight at the Fermi level can be too high.", "These states are calculated without spin–orbit coupling, which would split Ba 5p."], "values": {"filled_shells": {"Ba 5p": {"electrons_per_atom": 5.9, "centre_eV": -13.94, "lower_mark_eV": -14.8, "upper_mark_eV": -13.2}, "Ga 4s": {"electrons_per_atom": 1.4, "centre_eV": -5.57, "lower_mark_eV": -8.1, "upper_mark_eV": -2.7}, "Ga 4p": {"electrons_per_atom": 2.8, "centre_eV": -1.68, "lower_mark_eV": -5.9, "upper_mark_eV": -0.3}, "Al 3p": {"electrons_per_atom": 2.4, "centre_eV": -2.49, "lower_mark_eV": -7.5, "upper_mark_eV": -0.4}}, "states_at_the_fermi_level_per_eV_per_atom": 0.43, "mean_states_per_eV_per_atom_in_ranges_from_the_fermi_level": {"−1.5 to 0 eV": 0.63, "−0.3 to 0 eV": 0.62, "0 to 0.3 eV": 0.27, "0 to 1.5 eV": 0.46}, "shares_at_the_fermi_level_percent": {"Ba 5d": 37, "Ga 4p": 27, "Al 3p": 26, "Ga 4s": 1, "the rest": 9}, "states_at_the_fermi_level_per_eV_per_atom_of_its_element": {"Ba 5d": 0.43, "Ga 4s": 0.022, "Ga 4p": 0.47, "Al 3p": 0.3}}, "structure": {"cell": {"a": 5.917, "c": 14.867}, "sites": [["Ba", "2a", 0, 0, 0], ["Ba", "4f", "1/3", "2/3", 0.1228], ["Ga", "4f", "1/3", "2/3", 0.6133], ["Al", "6h", 0.8388, 0.6776, 0.25]], "relaxed_in": "r²SCAN", "starting_structure": "a calculated one from the Materials Project"}, "ground_state": {"method": "r²SCAN", "program": "our DFT code", "energy_above_hull_meV_per_atom": 0, "magnetic_order": "none"}, "notes_on_the_results": {"notes": ["Within 1.5 eV of the Fermi level the density of states, per eV and atom and averaged over about 0.1 eV, is highest (0.86) at −0.90 eV. It stays above half of that from −1.38 to +0.03 eV. Within 1.5 eV of the Fermi level it is lowest (0.18) at +0.30 eV."]}, "run_times": {"this_property": ["Our DFT code, r²SCAN single point with density of states, 2 runs (16 atoms, 147 k-points, 845-point k-mesh for the density of states): 13 to 15 s each on 16 vCPUs (AMD EPYC).", "Of these, the runs added for the analysis of the shells used 4.0 vCPU-minutes.", "Of these, the runs added for the analysis of the Fermi level used 3.5 vCPU-minutes."]}}